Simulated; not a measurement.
{"formula": "BaSi7P10", "space_group": "P1", "property": "point defect", "of": {"defect": "interstitial Si"}, "method": {"name": "DD-RSH-CAM supercell at one k-point, with the atoms held where r²SCAN left them after a search in PBEsol, and corrected for its size", "program": "VASP 6.6.1, with our DFT code for the band gap and the permittivities, and pydefect 0.10.1 for the correction", "known_error": "This sort of defect wasn't checked systematically, but donors' levels deeper than 0.1 eV were 0.4 eV from measured ones on average, and anion vacancies' 0.2 eV."}, "notes": ["Charges from +4 to 0 were calculated, in a supercell of 54 atoms whose images lie 9.6 Å apart. There, at one mean-value k-point, away from Γ, VASP relaxed 19 defect structures with PBEsol, and then, with r²SCAN, the best at each charge that the defect held. A relaxation stops, often at its first step in the second functional, once it is predicted to gain under 4 meV more in the first or 8 meV in the second, and that gain is counted. One that runs out of steps may have up to 50 meV left. The size correction (after Kumagai and Oba) uses a static permittivity of 13.2 to 14.4 by axis.", "Only its likeliest places were calculated, so a lower one may have been missed. Only the nearest neighbours are listed, so longer bonds may be left out.", "A shallow level's depth isn't the hybrid's own, since the model takes its mass and permittivity from the study in r²SCAN."], "caution": "Some of these results are doubtful; see the notes after them.", "structure": {"cell": {"a": 6.218, "b": 8.157, "c": 8.203, "alpha": 106.8, "beta": 98.75, "gamma": 105.32}, "sites": [["Ba", "1a", -0.002, 0.0011, 0.0004], ["Si", "1a", 0.0407, 0.825, 0.4482], ["Si", "1a", 0.2354, 0.586, 0.0878], ["Si", "1a", 0.4145, 0.2986, 0.7394], ["Si", "1a", 0.4861, 0.6427, 0.5236], ["Si", "1a", 0.5692, 0.0114, 0.3634], ["Si", "1a", 0.6651, 0.3833, 0.1722], ["Si", "1a", 0.9463, 0.4645, 0.6196], ["P", "1a", 0.1008, 0.3566, 0.8182], ["P", "1a", 0.2087, 0.7265, 0.6459], ["P", "1a", 0.2784, 0.092, 0.4575], ["P", "1a", 0.3527, 0.4327, 0.2535], ["P", "1a", 0.4493, 0.8453, 0.0837], ["P", "1a", 0.5436, 0.1678, 0.9136], ["P", "1a", 0.6659, 0.554, 0.7262], ["P", "1a", 0.7554, 0.9069, 0.5576], ["P", "1a", 0.8352, 0.255, 0.3486], ["P", "1a", 0.9178, 0.6393, 0.1659]], "relaxed_in": "r²SCAN", "starting_structure": "a calculated one from the Open Quantum Materials Database"}, "values": {"host_band_gap_eV": 1.38, "stable_charges": [2, 1, 0], "further_charges_may_be_stable": true, "transition_levels": [{"charges": "+2/+1", "above_valence_band_eV": 1.27, "below_conduction_band_eV": 0.11, "kind": "shallow donor"}, {"charges": "+1/0", "above_valence_band_eV": 1.35, "below_conduction_band_eV": 0.03, "kind": "shallow donor"}]}, "ground_state": {"method": "r²SCAN", "program": "our DFT code", "energy_above_hull_meV_per_atom": 0, "magnetic_order": "none"}, "notes_on_the_results": {"notes": ["VASP then ran DD-RSH-CAM on three of the defect's structures and on the perfect cell, with the atoms held. Those are the states that were stable in r²SCAN or might become so, and the hybrid hasn't tested any other charge. The valence-band top is the perfect cell's highest level, moved by r²SCAN's step from its k-point to the true top, and the gap of 1.4 eV is DD-RSH-CAM's by our DFT code. DD-RSH-CAM's share of exact exchange falls from 100% at short range to 10% at long range, which is the inverse of the crystal's electronic permittivity, and is half way between at 0.4 Å.", "As the Fermi level rises through the gap, the defect's charge goes from +2 to +1, then 0. (+2/+1) is shallow: no deeper state of its electron was found, and a hydrogen-like model with a calculated band mass of 0.38 free-electron masses binds it by roughly 0.11 eV. (+1/0) is shallow: no deeper state of its electron was found, and a hydrogen-like model with a calculated band mass of 0.38 free-electron masses binds it by roughly 0.027 eV. No negative state was found to be stable in the gap.", "Counting from the valence-band top, the study from r²SCAN's energies, in HSE06's gap of 1.4 eV, has (+2/+1) shallow, about 0.11 eV from the conduction-band bottom by a hydrogen-like model; (+1/0) shallow, about 0.027 eV from the conduction-band bottom by a hydrogen-like model.", "At a charge of +2, it has 3 P at 2.29 to 2.32 Å, and one Ba atom has moved 0.8 Å away from it.", "In DD-RSH-CAM some of the charge is in a band at a charge of +1, so that state is left out.", "No run was made at a negative charge, since the search stops where PBEsol shows no level of the defect's own for more electrons, so such a state isn't ruled out.", "These further numbers aren't settled. A state at a charge of +1 isn't counted, since some of the charge is in a band. If it is counted, then by DD-RSH-CAM's own states, at +3, +2 and +1, (+2/+1) lies 0.22 eV below the conduction-band bottom. The energy of so spread an electron depends on the cell. At its one k-point, the perfect crystal's lowest empty level lies 0.37 eV above the conduction-band bottom, and the electron gains up to 0.18 eV by exchange with itself.", "The remaining notes are on the crystal's structure and ground state.", "At its size, the gap in r²SCAN is typically 20 to 40% too narrow, by our tests, and can be under half the real one."]}, "run_times": {"this_property": ["Our DFT code, r²SCAN DFPT permittivity and Born charges with their ground state (18 atoms, 80 k-points, further k-points of its own for the field's response): 85 s on 16 vCPUs (AMD EPYC).", "Our DFT code, RPA@r²SCAN dielectric matrix at one q-point with its ground state (18 atoms, 2 k-points, 1,553 empty bands, 150 eV screening cutoff): 39 s on 16 vCPUs (AMD EPYC).", "Our DFT code, DD-RSH-CAM single point (18 atoms, 45 k-points): 3.4 min on 32 vCPUs (AMD EPYC).", "Our DFT code, DD-RSH-CAM's screened stand-in single point with band energies (18 atoms, 45 k-points, bands at 5 k-points): 4.2 min on 32 vCPUs (AMD EPYC).", "Our DFT code, r²SCAN single point (18 atoms, 36 k-points): 16 s on 4 vCPUs (AMD EPYC).", "Our DFT code, HSE06 single point with band energies (18 atoms, 45 k-points, bands at 5 k-points): 11 min on 32 vCPUs (AMD EPYC).", "Our DFT code, r²SCAN single point with band energies (18 atoms, 60 k-points, bands at 4 k-points): 9 s on 16 vCPUs (AMD EPYC).", "Our DFT code, r²SCAN DFPT Γ-point phonons, permittivity and Born charges with their ground state (18 atoms, 80 k-points, further k-points of its own for the field's response): 3.5 min on 16 vCPUs (AMD EPYC).", "pydefect, finite-size charge corrections, 20 runs: 2 to 3 s each on 4 vCPUs, summing to 46 s.", "Its runs, timed or not, include those on the perfect crystal, and the semilocal search for the defect's structures."]}}